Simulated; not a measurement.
{"formula": "TaRuSb", "space_group": "F-43m", "property": "Seebeck coefficient against doping and temperature", "of": {"carriers": "electrons"}, "method": {"name": "Boltzmann equation at a constant relaxation time, on r²SCAN's bands with spin–orbit coupling", "program": "The DFT code and BoltzTraP2 26.3.1", "known_error": "In our tests on 18 doped crystals with gaps under 1 eV in r²SCAN, it missed 76 measured coefficients by 24 μV/K in the median, and nine in ten by under 100."}, "notes": ["BoltzTraP2 interpolated the bands from 147 k-points that symmetry leaves distinct, and misses further points near the edges by about 1 meV.", "In an intermetallic compound of a transition metal, HSE06 can make the gap far too wide.", "Each mass is that of one parabolic band with as many electrons and the same conductivity or Seebeck coefficient. Those are of the electrons alone, and count the undoped crystal's own among them.", "While one sign of carrier conducts, the coefficient depends on how the relaxation time changes with energy, and not on its length. The second set of values has scattering in proportion to the density of states, which in doped crystals missed measurements by more, nearly always falling short, and sometimes had the wrong sign.", "Doping only moves the Fermi level in the static crystal's bands, which is crude at 10²¹ per cm³. Phonon drag and polarons are left out, and whether the crystal can be so doped or so heated isn't calculated."], "caution": "Some of these results are doubtful; see the notes after them.", "structure": {"cell": {"a": 6.153}, "sites": [["Ta", "4a", 0, 0, 0], ["Ru", "4c", 0.25, 0.25, 0.25], ["Sb", "4b", 0.5, 0.5, 0.5]], "relaxed_in": "r²SCAN", "starting_structure": "a calculated one from the Materials Project"}, "values": {"net_doping_per_cm3": [1e+18, 1e+19, 1e+20, 1e+21], "seebeck_coefficient_microvolt_per_K": {"300 K": [-449, -256, -95, -38], "600 K": [-543, -347, -166, -75], "900 K": [-350, -405, -226, -108]}, "seebeck_coefficient_with_scattering_by_density_of_states_microvolt_per_K": {"300 K": [-396, -206, -60, 23], "600 K": [-486, -290, -113, 10], "900 K": [-458, -339, -154, -7]}, "conductivity_over_relaxation_time_1e18_per_ohm_m_s": {"300 K": [0.081, 0.8, 7.6, 57], "600 K": [0.076, 0.75, 7.2, 55], "900 K": [0.13, 0.7, 6.6, 52]}, "undoped_seebeck_coefficient_microvolt_per_K": {"600 K": -246, "900 K": -157}, "undoped_seebeck_coefficient_with_scattering_by_density_of_states_microvolt_per_K": {"600 K": -632, "900 K": -441}, "undoped_conductivity_over_relaxation_time_1e18_per_ohm_m_s": {"600 K": 0.0037, "900 K": 0.1}, "undoped_carriers_of_each_sign_per_cm3": {"600 K": 3.4e+16, "900 K": 1e+18}, "fermi_level_above_the_conduction_band_bottom_eV": {"300 K": [-0.07, -0.01, 0.1, 0.4], "600 K": [-0.2, -0.08, 0.08, 0.37], "900 K": [-0.31, -0.17, 0.03, 0.34]}, "conductivity_mass_in_electron_masses": {"300 K": [0.35, 0.35, 0.37, 0.5], "600 K": [0.37, 0.38, 0.39, 0.51], "900 K": [0.41, 0.41, 0.42, 0.55]}, "seebeck_mass_in_electron_masses": {"300 K": [0.71, 0.71, 0.73, 1.3], "600 K": [0.74, 0.74, 0.76, 1.3], "900 K": [0.82, 0.82, 0.86, 1.3]}, "highest_power_factor_over_relaxation_time_1e10_W_per_m_K2_s": {"300 K": 8.2, "600 K": 31, "900 K": 60}, "doping_at_that_power_factor_per_cm3": {"300 K": 1e+21, "600 K": 1e+21, "900 K": 1e+21}, "seebeck_coefficient_at_that_power_factor_microvolt_per_K": {"300 K": -38, "600 K": -75, "900 K": -108}, "with_a_coefficient_of_at_least_100_microvolt_per_K": {"highest_power_factor_over_relaxation_time_1e10_W_per_m_K2_s": {"300 K": 7.2, "600 K": 21}, "doping_at_that_power_factor_per_cm3": {"300 K": 5e+19, "600 K": 3e+20}, "seebeck_coefficient_at_that_power_factor_microvolt_per_K": {"300 K": -133, "600 K": -101}}, "gap_of_these_bands_eV": 0.83}, "ground_state": {"method": "r²SCAN", "program": "dft", "energy_above_hull_meV_per_atom": 0, "magnetic_order": "none"}, "notes_on_the_results": {"notes": ["The undoped crystal's own electrons and holes change the coefficient by 10 μV/K or more up to 10¹⁸ per cm³ at 900 K, and the second set's often at heavier doping and lower temperature too. Those values hang on the gap, and on giving electrons and holes the same relaxation time. HSE06 gives these bands a gap of 1.27 eV.", "The bands have a gap of 0.83 eV, against a gap of 0.86 eV without spin–orbit coupling.", "Within 0.3 eV of their bottom, the conduction bands have minima at X (3 valleys). Valleys with a barrier of under 15 meV between them count as one.", "The undoped values hang on the gap, and the coefficient above all on the assumption that electrons and holes have the same relaxation time. At 600 K they hold only for a perfect crystal, since a real one's defects can outnumber so few carriers. At 300 K the gap is too wide for the sums to give them.", "The highest power factor is sought among the dopings of 10¹⁷ to 10²¹ per cm³ that give the coefficient the carriers' own sign, and leave the Fermi level within 0.5 eV of the gap. At 300, 600 and 900 K it is still rising at one of those limits. At 300 and 600 K its coefficient is under 100 μV/K in size, so the carriers' own conduction of heat would leave a poor thermoelectric.", "The remaining notes are on the crystal's structure and ground state.", "Without spin–orbit coupling, a narrow gap in r²SCAN of a compound of Sb, Te, Hg or Tl can be too wide as well as too narrow."]}, "run_times": {"this_property": ["r²SCAN+SOC single point with band energies, 3 runs (3 atoms, 6×6×6 k-mesh): from 11 s (bands at 35 k-points) to 19 s (bands at 117 k-points) on 4 vCPUs (AMD EPYC), summing to 43 s.", "BoltzTraP2, band interpolation and Boltzmann transport (3 atoms, 10 bands, 147 irreducible k-points): 12 s on 4 vCPUs (Intel Xeon).", "BoltzTraP2, band interpolation and search for valleys (3 atoms, 10 bands, 147 irreducible k-points): 5 s on 4 vCPUs (Intel Xeon).", "Together these used 4.0 vCPU-minutes."]}}